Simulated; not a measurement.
{"formula": "RbLiOs2O8", "space_group": "C2/m", "property": "relaxed structure and formation energy", "method": {"name": "r²SCAN", "program": "dft", "known_error": "On oxides and halides in our tests, it missed measured formation enthalpies by 0.07 eV per atom and volumes by 1% on average. Its competing phases and elements may have used any of our builds. Put on one zero, their energies agreed within 0.13 meV per atom in nine of ten, but about one magnetic run in fifty ended in another state."}, "notes": ["A learned potential took the relaxation's first steps, and DFT finished it. No distortion of lower symmetry was looked for, except any that an order of spins or orbitals brings, so the crystal may be unstable against one.", "The values with spin–orbit coupling rest on a further run, with no atom moved and the spins started along c. All the others leave it out.", "The hull is built from a list of measured and predicted phases of these elements, in the same method. Most of those were relaxed by a learned potential and then loosely by DFT, which in a few left the potential's cell as it was.", "In our tests the cohesive energies of 22 transition metals missed by 0.4 eV per atom on average, and a compound carries its elements' errors in proportion.", "A label such as O1 counts that element's sites, in the structure's order.", "The formation energy is relative to bcc Rb, bcc Li, hcp Os and O₂ molecules.", "Our list of phases has no other structure of this formula, so none was compared.", "Its gap is called direct or indirect in the zone of the magnetic cell, which is twice as large as the crystal's primitive cell and folds its bands.", "r²SCAN can choose the wrong magnetic order, or give one to a crystal that really has none."], "caution": "Some of these results are doubtful; see the notes after them.", "values": {"formation_energy_eV_per_atom": -1.354, "energy_above_hull_meV_per_atom": 35, "cohesive_energy_eV_per_atom": 4.8, "band_gap_eV": 0.48, "gap_is_direct": false, "least_direct_gap_eV": 0.5, "density_g_per_cm3": 4.93, "volume_Å3_per_atom": 16.85, "magnetic_order": "antiferromagnetic", "kind_of_order_is_decided_in_this_method": true, "net_moment_μB_per_formula_unit": 0.0, "formation_energy_with_spin_orbit_eV_per_atom": -1.354, "band_gap_with_spin_orbit_eV": 0.47, "dimensions_of_bonding": 3, "is_polar": false, "nearest_neighbours_Å": {"Os–O": 1.73, "Li–O": 2.04, "Rb–O": 2.92}, "neighbours": {"Rb": "10 O (6 at 2.92 and 4 at 3.37 Å)", "Li": "6 O (2 at 2.04 and 4 at 2.16 Å) [LiO₆ octahedron, angles 87 to 93°]", "Os": "4 O (1 at 1.73, 1 at 1.74 and 2 at 1.75 Å) [OsO₄ tetrahedron, angles 104 to 121°]", "O1": "1 Os at 1.73 Å and 1 Li at 2.04 Å", "O2": "1 Os at 1.74 Å and 3 Rb (1 at 2.92 and 2 at 3.37 Å)", "O3": "1 Os at 1.75 Å, 1 Li at 2.16 Å and 1 Rb at 2.92 Å"}, "shortest_distances_of_other_pairs_Å": {"Li–Os": 3.47, "Rb–Os": 3.89}, "lowest_mixture_of_other_formulas": [{"formula": "RbOsO4", "space_group": "I4_1/a", "share_of_atoms": 0.5, "formation_energy_eV_per_atom": -1.397, "structure_is_by_analogy": true}, {"formula": "OsO4", "space_group": "C2/c", "share_of_atoms": 0.208, "formation_energy_eV_per_atom": -1.023, "structure_is_from": "the Materials Project"}, {"formula": "Li5OsO6", "space_group": "C2/m", "share_of_atoms": 0.167, "formation_energy_eV_per_atom": -1.854, "structure_is_from": "the Materials Project"}, {"formula": "LiOs2O6", "space_group": "P321", "share_of_atoms": 0.125, "formation_energy_eV_per_atom": -1.347, "structure_is_from": "Alexandria"}], "energy_above_that_mixture_meV_per_atom": 35}, "structure": {"cell": {"a": 8.362, "b": 5.954, "c": 8.169, "beta": 95.99}, "sites": [["Rb", "2a", 0, 0, 0], ["Li", "2c", 0, 0, 0.5], ["Os", "4i", 0.3856, 0, 0.7033], ["O", "4i", 0.2455, 0, 0.5319], ["O", "4i", 0.3264, 0, 0.9015], ["O", "8j", 0.0084, 0.2489, 0.309]], "relaxed_in": "r²SCAN", "before_relaxation": {"source": "a calculated one from the Alexandria database", "space_group": "C2/m", "cell": {"a": 9.053, "b": 6.01, "c": 8.256, "beta": 95}, "sites": [["Rb", "2a", 0, 0, 0], ["Li", "2c", 0, 0, 0.5], ["Os", "4i", 0.373, 0, 0.7078], ["O", "4i", 0.2268, 0, 0.5538], ["O", "4i", 0.3145, 0, 0.9065], ["O", "8j", 0.0215, 0.2552, 0.3128]]}}, "notes_on_the_results": {"notes": ["Through its 6 O, Li shares corners with 6 Os. Through its 4 O, Os shares corners with 3 Li. That count leaves out Rb.", "In r²SCAN, a gap as narrow as this crystal's is often half the real one, or less."]}, "run_times": {"relaxation_and_ground_state": ["The learned potential PET-MAD, first guess at the structure, which DFT may not use (12 atoms): 16 s on 4 vCPUs (AMD EPYC).", "r²SCAN single point, 7 runs (12 atoms): from 12 s (96 k-points, light settings) to 27 s (96 k-points, spin-polarised, light settings) on 4 vCPUs (Intel Xeon), summing to 2.0 min.", "r²SCAN single point, 19 runs (spin-polarised): from 5 s (24 atoms, 48 k-points, light settings) to 42 s (24 atoms, 120 k-points) on 16 vCPUs, summing to 4.4 min.", "r²SCAN relaxation, 3 runs (12 atoms, spin-polarised): from 10 s (96 k-points, 2 steps) to 42 s (196 k-points, 11 steps) on 16 vCPUs (Intel Xeon), summing to 81 s.", "r²SCAN single point with band energies, 4 runs (24 atoms, spin-polarised): from 18 s (36 k-points, bands at 13 k-points) to 1.9 min (120 k-points, bands at 214 k-points) on 16 vCPUs (Intel Xeon), summing to 3.7 min.", "r²SCAN+SOC single point with band energies (24 atoms, 36 k-points, bands at 13 k-points): 56 s on 16 vCPUs (Intel Xeon).", "Together these used 2.9 vCPU-hours."]}}